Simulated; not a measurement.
{"formula": "Ba4Bi2S", "space_group": "I4/mmm", "property": "relaxed structure and formation energy", "method": {"name": "r²SCAN+rVV10", "program": "our DFT code"}, "notes": ["A learned potential took the relaxation's first steps, and DFT finished it. No distortion of lower symmetry was looked for, except any that an order of spins or orbitals brings, so the crystal may be unstable against one.", "The values with spin–orbit coupling rest on a further run, with no atom moved. All the others leave it out. In our tests on six compounds, our DFT code and VASP differed by 0.01 eV per atom on average in the coupling's effect on the formation energy.", "The hull is built from a list of measured and predicted phases of these elements, in the same method. Most of those were relaxed by a learned potential and then loosely by DFT, which in a few left the potential's cell as it was.", "Without spin–orbit coupling, which lowers free atoms of Tl, Pb, Bi and Po, the cohesive energy is too high.", "A label such as Ba1 counts that element's sites, in the structure's order.", "The formation energy is relative to bcc Ba, rhombohedral Bi and orthorhombic S₈.", "Our list of phases has no other structure of this formula, so none was compared.", "Its two gaps alone don't show whether spin–orbit coupling has inverted the bands.", "Without spin–orbit coupling, the gap in r²SCAN+rVV10 of a compound of Pb, Bi or Po can be far wider than the real one, as it is in PbTe and Bi₂Te₃.", "With spin–orbit coupling a gap in r²SCAN+rVV10 is usually too narrow, unless the bands are inverted, so it needn't be nearer the real one than the gap without."], "structure": {"cell": {"a": 5.806, "c": 18.372}, "sites": [["Ba", "4c", 0, 0.5, 0], ["Ba", "4e", 0, 0, 0.1773], ["Bi", "4e", 0, 0, 0.3672], ["S", "2a", 0, 0, 0]], "relaxed_in": "r²SCAN+rVV10", "before_relaxation": {"source": "a calculated one from the Open Quantum Materials Database", "space_group": "I4/mmm", "cell": {"a": 5.873, "c": 18.583}, "sites": [["Ba", "4c", 0, 0.5, 0], ["Ba", "4e", 0, 0, 0.1773], ["Bi", "4e", 0, 0, 0.3663], ["S", "2a", 0, 0, 0]]}}, "values": {"formation_energy_eV_per_atom": -1.444, "energy_above_hull_meV_per_atom": 96, "cohesive_energy_eV_per_atom": 3.88, "band_gap_eV": 0.85, "gap_is_direct": false, "least_direct_gap_eV": 0.9, "density_g_per_cm3": 5.36, "volume_Å3_per_atom": 44.24, "magnetic_order": "none", "formation_energy_with_spin_orbit_eV_per_atom": -1.432, "band_gap_with_spin_orbit_eV": 0.46, "least_direct_gap_with_spin_orbit_eV": 0.49, "dimensions_of_bonding": 3, "is_polar": false, "nearest_neighbours_Å": {"Ba–S": 2.9, "Ba–Bi": 3.49}, "neighbours": {"Ba1": "2 S at 2.90 Å (180° apart) and 4 Bi at 3.79 Å", "Ba2": "1 S at 3.26 Å and 5 Bi (1 at 3.49 and 4 at 4.19 Å)", "Bi": "9 Ba (1 at 3.49, 4 at 3.79 and 4 at 4.19 Å)", "S": "6 Ba (4 at 2.90 and 2 at 3.26 Å) [SBa₆ octahedron, uneven bonds]"}, "lowest_mixture_of_other_formulas": [{"formula": "Ba3Bi2", "space_group": "I-42d", "share_of_atoms": 0.714, "formation_energy_eV_per_atom": -1.177, "structure_is_by_analogy": true}, {"formula": "BaS", "space_group": "Fm-3m", "share_of_atoms": 0.286, "formation_energy_eV_per_atom": -2.448, "structure_is_from": "the Materials Project"}], "energy_above_that_mixture_meV_per_atom": 96}, "notes_on_the_results": {"notes": ["No moments survive from a start with parallel spins.", "The band gap is indirect, from a point near k = (0.06, 0.05, 0) to the zone-boundary point k = (0, 0, 1). The least direct gap lies at Γ. Here k is in the reciprocal axes of the conventional cell."], "on_the_method": {"known_error": "On compounds with a large volume per atom in our tests, it missed measured formation enthalpies by 0.06 eV per atom and volumes by 1.7% on average. Its competing phases and elements may have used any of our builds. Put on one zero, their energies agreed within 0.13 meV per atom in nine of ten, but about one magnetic run in fifty ended in another state."}}, "run_times": {"relaxation_and_ground_state": ["The learned potential PET-MAD, first guess at the structure, which DFT may not use (7 atoms): 15 s on 4 vCPUs (AMD EPYC).", "Our DFT code, r²SCAN+rVV10 single point, 2 runs (7 atoms): 7 s (36 k-points) and 11 s (32 k-points, spin-polarised) on 4 vCPUs (AMD EPYC).", "Our DFT code, r²SCAN+rVV10 relaxation (7 atoms, 75 k-points, 6 steps): 15 s on 4 vCPUs (AMD EPYC).", "Our DFT code, r²SCAN+rVV10 relaxation (7 atoms, 147 k-points, 2 steps): 9 s on 16 vCPUs (AMD EPYC).", "Our DFT code, r²SCAN+rVV10 single point with band energies, 4 runs (7 atoms, 72 k-points): from 9 s (bands at 6 k-points) to 17 s (bands at 58 k-points) on 4 vCPUs (AMD EPYC), summing to 47 s.", "Our DFT code, r²SCAN+rVV10+SOC single point with band energies, 2 runs (7 atoms, 36 k-points): 9 s (bands at 9 k-points) and 12 s (with a search for the band edges over many further k-points) on 16 vCPUs (AMD EPYC).", "Together these used 14 vCPU-minutes."]}}